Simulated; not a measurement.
{"formula": "Ca19In8N7", "space_group": "Fm-3m", "property": "surface energy and work function", "of": {"face": "(1 0 0)", "termination": "In4N, with 5 Ca at 0.16 Å beneath it as cut"}, "method": {"name": "r²SCAN on a slab", "program": "dft", "known_error": "In our r²SCAN tests, work functions were 0.2 eV too low on average and up to 0.7 (37 faces of 16 crystals), and five elements' mean surface energies within 21% of measurement; compounds' are untested."}, "notes": ["The surface stress is rough: in our test on one face of a metal, it went from 0.8 to 1.9 N/m with the mesh and the thickness.", "The cut breaks 14.9 Ca–In (3.50 Å), 7.4 In–In (3.10 Å) and 1.9 Ca–N (2.34 Å) bonds per nm², for the two new faces together.", "The slab is bare and stoichiometric. A learned potential (PET-OMat) chose its cut and starting positions, from which r²SCAN relaxed it. A reconstruction may have been missed, and no other thickness was tried."], "caution": "Some of these results are doubtful; see the notes after them.", "values": {"surface_energy_J_per_m2": 0.77, "work_function_eV": 3.48, "tensile_surface_stress_averaged_over_directions_N_per_m": 0.9, "outer_atoms_move_out_from_slab_middle_A": {"N": -0.07, "In": -0.15}}, "structure": {"cell": {"a": 14.675}, "sites": [["Ca", "4a", 0, 0, 0], ["Ca", "24e", 0.3337, 0, 0], ["Ca", "48h", 0, 0.1635, 0.1635], ["In", "32f", 0.3246, 0.3246, 0.3246], ["N", "4b", 0.5, 0.5, 0.5], ["N", "24e", 0.174, 0, 0]], "relaxed_in": "r²SCAN", "starting_structure": "a calculated one from the Materials Project", "slab": {"atoms": 68, "thickness_A": 14.7, "surface_cell": {"a": 10.38, "b": 10.38, "gamma": 90.0}}}, "ground_state": {"method": "r²SCAN", "program": "dft", "energy_above_hull_meV_per_atom": 0, "magnetic_order": "ferromagnetic", "kind_of_order_is_decided_in_this_method": false}, "notes_on_the_results": {"notes": ["The slab loses the crystal's weak moments, of up to 0.01 μB, so its energy is counted from the crystal without them. A run can lose moments even where they would lower its energy, so a slab with moments may be lower.", "Another cut of this face gives 0.71 J/m², as the mean of its two sides.", "The remaining notes are on the crystal's structure and ground state.", "The magnetic order is undecided, since no order with opposed spins was tried. DFT often gives a metal weak moments that the real one lacks, so this one's may not be real.", "The ground state's bands, in r²SCAN, touch or overlap only slightly, and that functional can close a real gap."]}, "run_times": {"this_property": ["The learned potential PET-OMat, first guess at the structure, which DFT may not use (34 atoms): 14 s on 4 vCPUs (AMD EPYC).", "The learned potential PET-OMat, screening and relaxations of candidate slabs, 4 runs: from 47 s (at most 96 atoms, 1 face) to 3.7 min (at most 144 atoms, 4 faces) on 16 vCPUs (AMD EPYC), summing to 7.2 min.", "r²SCAN relaxation in a fixed cell, 4 runs (68 atoms, spin-polarised, cell with vacuum): from 2.5 min (16 k-points, 5 steps) to 5.2 min (12 k-points, 6 steps) on 16 vCPUs (AMD EPYC), summing to 13 min.", "r²SCAN single point, 8 runs: from 75 s (34 atoms, 324 k-points) to 11 min (34 atoms, 312 k-points, spin-polarised) on 16 vCPUs (AMD EPYC), summing to 39 min.", "Together these used 16 vCPU-hours.", "These runs were for 4 cuts of its faces together."]}}